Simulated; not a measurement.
{"formula": "C22H23ClN2O3", "space_group": "P1", "property": "refractive index and optical absorption", "method": {"name": "r²SCAN+rVV10 by independent particles, moved to HSE06's gap, without excitons, local fields, phonons or spin–orbit coupling", "program": "dft", "known_error": "In our tests on three crystals of molecules or rare-gas atoms the refractive index was 6 to 9% too high, partly because their relaxed cells are denser than the measured ones."}, "notes": ["Local fields, which are strong in a molecule or a molecular ion, would lower the index most along its bonds, and can halve the birefringence, though they hardly changed a carbonate's.", "The onsets rest on HSE06's gap, which is too narrow in such crystals, and leave out excitons, which lower a real edge and so take back much of that error, or reverse it. In our two tests, that gap lay 0.3 and 0.4 eV above the measured edge of absorption.", "Coordinates of k are in the reciprocal axes of the conventional cell.", "The remaining notes are on the crystal's structure and ground state.", "In a crystal of molecules, the gap in r²SCAN+rVV10 was typically 35 to 45% narrower than by G₀W₀ in our tests."], "values": {"refractive_index_at_long_wavelengths": 1.72, "electronic_permittivity": 2.95, "refractive_index_at_589_nm": 1.75, "refractive_index_at_589_nm_by_polarisation": {"at 41° from c": 1.66, "at 42° from b": 1.77, "at 33° from a": 1.8}, "birefringence_at_long_wavelengths": 0.123, "birefringence_at_589_nm": 0.137, "abbe_number": 34, "onset_of_direct_absorption_at_1_per_μm_eV": 4.17, "onset_above_band_gap_eV": 0.05, "onset_of_direct_absorption_at_10_per_μm_eV": 5.13, "direct_absorption_at_589_nm_per_μm": 0, "efficiency_of_an_ideal_solar_cell_0.5_μm_thick_by_direct_absorption_percent": 0.0}, "structure": {"cell": {"a": 6.562, "b": 7.832, "c": 9.121, "alpha": 95.09, "beta": 106.12, "gamma": 93.61}, "sites": [["C", "1a", 0, 0, 0], ["C", "1a", 0.0177, 0.5258, 0.1337], ["C", "1a", 0.1408, 0.2016, 0.2925], ["C", "1a", 0.2012, 0.2691, 0.1536], ["C", "1a", 0.2078, 0.0992, 0.0465], ["C", "1a", 0.2308, 0.9192, 0.4048], ["C", "1a", 0.2588, 0.6804, 0.8206], ["C", "1a", 0.2912, 0.3387, 0.5337], ["C", "1a", 0.3174, 0.0951, 0.3751], ["C", "1a", 0.3488, 0.4597, 0.6627], ["C", "1a", 0.3879, 0.9903, 0.1283], ["C", "1a", 0.4243, 0.3553, 0.2036], ["C", "1a", 0.4187, 0.2096, 0.5196], ["C", "1a", 0.4071, 0.8118, 0.4807], ["C", "1a", 0.4924, 0.0789, 0.292], ["C", "1a", 0.5542, 0.4557, 0.762], ["C", "1a", 0.5727, 0.2582, 0.2741], ["C", "1a", 0.6259, 0.2088, 0.6094], ["C", "1a", 0.664, 0.9819, 0.3945], ["C", "1a", 0.6931, 0.3375, 0.7333], ["C", "1a", 0.7322, 0.6964, 0.4713], ["C", "1a", 0.7676, 0.0883, 0.5551], ["H", "1a", -0.0155, 0.129, 0.2498], ["H", "1a", 0.1211, 0.7523, 0.8167], ["H", "1a", 0.1691, 0.5914, 0.2058], ["H", "1a", 0.1277, 0.9391, 0.4794], ["H", "1a", 0.1316, 0.8504, 0.2961], ["H", "1a", 0.2865, 0.6026, 0.9173], ["H", "1a", 0.3232, 0.8595, 0.1316], ["H", "1a", 0.3995, 0.7695, 0.8337], ["H", "1a", 0.3409, 0.6799, 0.4772], ["H", "1a", 0.4564, 0.4861, 0.1805], ["H", "1a", 0.474, 0.861, 0.6034], ["H", "1a", 0.5043, 0.9828, 0.0634], ["H", "1a", 0.6092, 0.5511, 0.8612], ["H", "1a", 0.6565, 0.5672, 0.4662], ["H", "1a", 0.7405, 0.303, 0.3178], ["H", "1a", 0.7894, 0.9634, 0.3383], ["H", "1a", 0.8258, -0.0013, 0.6395], ["H", "1a", 0.8541, 0.3467, 0.8088], ["H", "1a", 0.8526, 0.6897, 0.4095], ["H", "1a", 0.8139, 0.7385, 0.5932], ["H", "1a", 0.9102, 0.1657, 0.5507], ["H", "1a", 0.9082, 0.5136, 0.204], ["H", "1a", 0.9511, 0.6013, 0.0399], ["O", "1a", 0.0467, 0.3622, 0.0648], ["O", "1a", 0.1193, 0.338, 0.4059], ["O", "1a", 0.2058, 0.5724, 0.6793], ["N", "1a", 0.5719, 0.808, 0.4017], ["N", "1a", 0.8381, 0.9176, 0.9664], ["Cl", "1a", 0.2531, 0.1617, 0.8711]], "relaxed_in": "r²SCAN+rVV10", "starting_structure": "a measured one from the Crystallography Open Database"}, "ground_state": {"method": "r²SCAN+rVV10", "program": "dft", "energy_above_hull_meV_per_atom": 267, "magnetic_order": "none"}, "notes_on_the_results": {"notes": ["Every transition is moved up by 1.00 eV, which makes the least direct gap 4.17 eV, as in HSE06. The band gap in HSE06 is 4.11 eV, and without phonons nothing is absorbed between the two.", "The transition across r²SCAN+rVV10's least direct gap, at the zone-boundary point k = (−0.5, 0.5, 0.5), is weak: its Kane energy 2|p|²/m is 0.12 eV, as a mean over polarisations. The first transition at that point whose mean Kane energy is 1 eV or more lies 1.20 eV higher.", "Some polarisation reaches 1 per μm at 4.17 eV, and at 4.71 eV all of them do, a spread of 0.55 eV. The first polarisation lies at 25° from c and the last at 33° from b, 35° apart. In between, the strongest absorption falls back to 0.05 per μm, at 4.58 eV.", "Up to 11 eV, the mean ε₂, smoothed by 0.1 eV, has peaks of 0.33 at 4.7 eV, 1.8 at 5.7 eV, 2.4 at 6.3 eV and 0.78 at 6.8 eV.", "The remaining notes are on the crystal's structure and ground state.", "Its volume ends 7% smaller than in the measured structure from which it began. The calculation leaves out thermal and zero-point expansion."]}, "run_times": {"this_property": ["HSE06 single point with band energies (51 atoms, 12 k-points, bands at 7 k-points): 44 s on 16 vCPUs (AMD EPYC).", "r²SCAN+rVV10 single point with independent-particle optics (51 atoms, 45 k-points, 188 bands, k·p interpolation between the k-points): 51 s on 16 vCPUs (AMD EPYC).", "r²SCAN+rVV10 single point with independent-particle optics (51 atoms, 45 k-points, 1 k-point for the optics, 69 empty bands): 43 s on 16 vCPUs (AMD EPYC).", "Together these used 37 vCPU-minutes."]}}